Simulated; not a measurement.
{"formula": "MgCd3Se4", "space_group": "P-43m", "property": "point defect", "of": {"defect": "Se on Cd's site"}, "method": {"name": "HSE06 supercell at one k-point, with the atoms held where r²SCAN+rVV10 left them after a search in PBEsol, and corrected for its size", "program": "VASP 6.6.1, with our DFT code for the band gap and the permittivities, and pydefect 0.10.1 for the correction", "known_error": "This sort of defect wasn't checked systematically, but donors' levels deeper than 0.1 eV were 0.3 eV from measured ones on average, and anion vacancies' 0.5 eV."}, "notes": ["Charges from +4 to −2 were calculated, in a supercell of 48 atoms whose images lie 10.5 Å apart. There, at one mean-value k-point, away from Γ, VASP relaxed 24 defect structures with PBEsol, and then, with r²SCAN+rVV10, the best at each charge that the defect held. A relaxation stops, often at its first step in the second functional, once it is predicted to gain under 4 meV more in the first or 8 meV in the second, and that gain is counted. One that runs out of steps may have up to 50 meV left. The size correction (after Kumagai and Oba) uses a static permittivity of 8.8.", "The remaining notes are on the crystal's structure and ground state.", "The gap in r²SCAN+rVV10 is typically 20 to 30% too narrow, by our tests."], "caution": "Some of these results are doubtful; see the notes after them.", "structure": {"cell": {"a": 6.057}, "sites": [["Mg", "1a", 0, 0, 0], ["Cd", "3c", 0, 0.5, 0.5], ["Se", "4e", 0.2446, 0.2446, 0.2446]], "relaxed_in": "r²SCAN+rVV10", "starting_structure": "a calculated one from the Open Quantum Materials Database"}, "values": {"host_band_gap_eV": 2.04, "stable_charges": [2, 1, 0, -1, -2], "transition_levels": [{"charges": "+2/+1", "above_valence_band_eV": 0.31, "below_conduction_band_eV": 1.73}, {"charges": "+1/0", "above_valence_band_eV": 0.63, "below_conduction_band_eV": 1.41}, {"charges": "0/-1", "above_valence_band_eV": 1.89, "below_conduction_band_eV": 0.14}, {"charges": "-1/-2", "above_valence_band_eV": 1.95, "below_conduction_band_eV": 0.08}]}, "ground_state": {"method": "r²SCAN+rVV10", "program": "our DFT code", "energy_above_hull_meV_per_atom": 8, "magnetic_order": "none"}, "notes_on_the_results": {"notes": ["VASP then ran HSE06 on five of the defect's structures and on the perfect cell, with the atoms held. Those are the states that were stable in r²SCAN or might become so, and the hybrid hasn't tested any other charge. The valence-band top is the perfect cell's highest level, moved by r²SCAN's step from its k-point to the true top, and the gap of 2.0 eV is HSE06's by our DFT code.", "As the Fermi level rises through the gap, the defect's charge goes from +2 to +1, then 0, then −1, then −2. (+2/+1) lies 0.31 eV above the valence-band top and 1.73 eV below the conduction-band bottom. (+1/0) lies 0.63 eV above the valence-band top and 1.41 eV below the conduction-band bottom. (0/−1) lies 1.89 eV above the valence-band top and 0.14 eV below the conduction-band bottom. (−1/−2) lies 1.95 eV above the valence-band top and 0.08 eV below the conduction-band bottom.", "Counting from the valence-band top, the study from r²SCAN+rVV10's energies, in the same gap, has (+2/+1) at 0.27 eV; (+1/0) at 0.65 eV; (0/−1) at 1.76 eV; (−1/−2) at 1.86 eV.", "At a charge of +2, it has 4 Se at 2.59 Å, where Cd had 4 Se at 2.64 Å. At a charge of +1, with one unpaired electron and 82% of the atoms' spin on two Se, it has 4 Se at 2.57 to 3.09 Å, where Cd had 4 Se at 2.64 Å, and lies 0.5 Å off the site. At a charge of 0, it has 3 Se at 2.54 to 2.62 Å, where Cd had 4 Se at 2.64 Å (of which 1 Se is now 3.44 Å away), and lies 0.9 Å off the site. At a charge of −1, with one unpaired electron and 57% of the atoms' spin on one Se, it has 2 Se at 2.43 to 2.90 Å and 1 Mg at 2.77 Å, where Cd had 4 Se at 2.64 Å (of which 2 Se are now 2.99 to 3.56 Å away), and lies 1.3 Å off the site, and one Se atom has moved 0.8 Å away from the defect's site. At a charge of −2, it has 2 Se at 2.47 to 3.01 Å, 1 Mg at 2.67 Å and 1 Cd at 2.73 Å, where Cd had 4 Se at 2.64 Å (of which 2 Se are now 3.69 Å away), and lies 1.8 Å off the site, and one Se atom has moved 1.3 Å away from the defect's site.", "That near the conduction-band bottom, and at so high a charge, (−1/−2) may not lie in the gap at all, given the error of the correction for the cell's size.", "Places off the site weren't searched at a charge of +4, and so small an ion may lie lower at one. Only the nearest neighbours are listed, so longer bonds may be left out.", "The charge −1 is stable by only 0.03 eV, which is within this method's error, so it may not be stable at all."]}, "run_times": {"this_property": ["Our DFT code, r²SCAN single point, 2 runs (8 atoms): 5 s (54 k-points) and 8 s (256 k-points) on 4 vCPUs.", "Our DFT code, r²SCAN single point with band energies, 3 runs (8 atoms): from 3 s (54 k-points, bands at 2 k-points) to 10 s (5×5×5 k-mesh, bands at 4 k-points) on 4 vCPUs, summing to 23 s.", "Our DFT code, HSE06 single point (8 atoms, 54 k-points): 14 s on 16 vCPUs (AMD EPYC).", "Our DFT code, r²SCAN DFPT Γ-point phonons, permittivity and Born charges with their ground state (8 atoms, 5×5×5 k-mesh, further k-points of its own for the field's response): 40 s on 16 vCPUs (AMD EPYC).", "pydefect, finite-size charge corrections, 27 runs: 2 to 3 s each on 4 vCPUs (AMD EPYC), summing to 64 s.", "Its runs, timed or not, include those on the perfect crystal, and the semilocal search for the defect's structures."]}}